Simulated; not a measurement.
{"formula": "CaGe2", "space_group": "P6_3mc", "property": "surface energy and work function", "of": {"face": "(1 0 -1 1)", "terminations": ["half a plane of Ca, with Ge at 0.13 Å beneath it as cut", "half a plane of Ca, with Ge at 1.50 Å beneath it as cut"]}, "method": {"name": "r²SCAN on a slab", "program": "dft", "known_error": "In our r²SCAN tests, work functions were 0.2 eV too low on average and up to 0.7 (37 faces of 16 crystals), and five elements' mean surface energies within 21% of measurement; compounds' are untested."}, "notes": ["The surface stress is rough: in our test on one face of a metal, it went from 0.8 to 1.9 N/m with the mesh and the thickness.", "The cut leaves half of one plane on each side, and a face that ends in a whole plane can have very different values.", "The cut breaks 12.8 Ca–Ge (2.99 to 3.17 Å) and 4.7 Ge–Ge (2.54 Å) bonds per nm², for the two new faces together.", "The slab's two sides differ, so its energy and stress are their means, and any pair of numbers is in the order of the terminations.", "The slab is bare and stoichiometric. A learned potential (PET-OMat) chose its cut and starting positions, from which r²SCAN relaxed it, with its middle held. A reconstruction may have been missed, and no other thickness was tried."], "structure": {"cell": {"a": 4.001, "c": 10.151}, "sites": [["Ca", "2b", "1/3", "2/3", 0], ["Ge", "2a", 0, 0, 0.2077], ["Ge", "2b", "1/3", "2/3", 0.3123]], "relaxed_in": "r²SCAN", "starting_structure": "a calculated one from the Materials Project", "slab": {"atoms": 60, "thickness_A": 16.4, "surface_cell": {"a": 4.0, "b": 21.45, "gamma": 90.0}}}, "values": {"mean_surface_energy_J_per_m2": 0.88, "work_function_eV": [3.62, 3.46], "mean_tensile_surface_stress_averaged_over_directions_N_per_m": 0.5, "outer_atoms_move_out_from_slab_middle_A": [{"Ca": -0.07}, {"Ca": -0.35}]}, "ground_state": {"method": "r²SCAN", "program": "dft", "energy_above_hull_meV_per_atom": 0, "magnetic_order": "none"}, "notes_on_the_results": {"notes": ["Another cut of this face gives 0.85 J/m², as the mean of its two sides."]}, "run_times": {"this_property": ["The learned potential PET-OMat, first guess at the structure, which DFT may not use (6 atoms): 9 s on 4 vCPUs (AMD EPYC).", "The learned potential PET-OMat, screening and relaxations of candidate slabs, 3 runs (at most 112 atoms): from 24 s (1 face) to 3.1 min (12 faces) on 16 vCPUs, summing to 4.4 min.", "r²SCAN relaxation in a fixed cell, 5 runs (cell with vacuum): from 11 s (12 atoms, 81 k-points, 4 steps) to 3.4 min (60 atoms, 18 k-points, 7 steps) on 16 vCPUs (AMD EPYC), summing to 7.0 min.", "r²SCAN single point, 6 runs: from 25 s (12 atoms, 784 k-points) to 2.3 min (60 atoms, 42 k-points, cell with vacuum) on 16 vCPUs (AMD EPYC), summing to 7.5 min.", "r²SCAN single point, 4 runs: from 17 s (6 atoms, 1,372 k-points) to 90 s (6 atoms, 1,400 k-points) on 4 vCPUs (AMD EPYC), summing to 3.5 min.", "Together these used 5.3 vCPU-hours.", "These runs were for 5 cuts of its faces together."]}}